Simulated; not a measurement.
{"formula": "Rh4B3", "space_group": "R-3m", "property": "optical response and colour of a metal", "method": {"name": "r²SCAN", "program": "dft", "known_error": "In our tests on 21 metals, its reflectance near 633 nm missed the measured one by 4 percentage points in the median, but by 19 to 28 in copper, TiN and AuAl₂, and in an earlier test by 38 in VN."}, "notes": ["The spectrum is that of independent particles, without local fields or spin–orbit coupling. The free electrons' damping isn't calculated, but taken as 0.1 eV. The transitions between bands are smeared by 0.1 eV, and their lifetimes, which would smooth peaks and dips, are left out.", "A reflectance is a flat surface's at normal incidence, and the colour is that of its mirror reflection in daylight. They and ε are means over polarisations. The film is free-standing and has that mean ε, and the sunlight is AM1.5G. The sphere is far smaller than the wavelength, and a value for a range is a mean over photon energy. The dip is the lowest clear local minimum from 390 to 750 nm, and its place is only rough.", "The lowest plasmon is taken as the first energy at which ε₁ rises through zero with an ε₂ under 2, or under 5 if that zero is sharp. The strongest peak of energy loss can lie far higher. Over 8 eV ε₁ often grazes zero, so the plasmon can be many eV wide, and another zero could have counted. Its energy hasn't been tested against measurement."], "structure": {"cell": {"a": 3.326, "c": 23.932}, "sites": [["Rh", "6c", 0, 0, 0.2063], ["Rh", "6c", 0, 0, 0.3762], ["B", "3a", 0, 0, 0], ["B", "6c", 0, 0, 0.094]], "relaxed_in": "r²SCAN", "starting_structure": "a calculated one from the Open Quantum Materials Database"}, "values": {"unscreened_plasma_energy_of_free_electrons_eV": 4.1, "least_unscreened_plasma_energy_over_polarisations_eV": 4.03, "polarisation_of_plasmon_and_onset": "none, as they are those of the mean ε", "lowest_plasmon_eV": 13.14, "interband_onset_eV": null, "reflectance_percent": {"450 nm": 45, "550 nm": 49, "633 nm": 53, "650 nm": 53}, "permittivity_at_633_nm": {"ε1": 2.2, "ε2": 18}, "dip_in_reflectance": {"wavelength_nm": 410, "reflectance_percent": 43}, "interband_ε2": {"0.5 eV": 58, "0.75 eV": 21, "1 eV": 25, "1.25 eV": 28, "1.5 eV": 25, "2 eV": 17, "3 eV": 14, "5 eV": 9.8}, "colour_CIELAB": {"L*": 76, "a*": 1, "b*": 5, "C*": 5}, "sunlight_absorbed_by_an_opaque_piece_percent": 46, "daylight_through_a_10_nm_film_percent": 29, "width_of_hyperbolic_range_eV": 0.0, "absorption_of_a_small_sphere_in_water_um2_per_um3": {"400 to 700 nm": 14, "700 to 1350 nm": 4.6}, "mean_interband_ε2_from_800_to_2500_nm": 27}, "ground_state": {"method": "r²SCAN", "program": "dft", "energy_above_hull_meV_per_atom": 0, "magnetic_order": "none"}, "notes_on_the_results": {"notes": ["The DFT code found the electrons' ground state again for the spectrum, with its own PAW datasets, at the structure that an earlier build had relaxed. The spectrum's ε₁ includes, at each photon energy, the part from the empty bands above those that are summed, and from the atoms' cores where their datasets allow that.", "The free electrons' plasma energy is 4.10 eV (4.0 across c and 4.2 along c). The mean ε₁ first rises through zero at 0.87 eV, but with an ε₂ of 23 that is too damped to count as a plasmon. The lowest zero that is sharp, or has little loss, is the plasmon at 13.14 eV.", "Up to 8 eV, the mean ε₂ of the transitions between bands has local peaks of 28 at 1.3 eV and 18 at 3.6 eV. It is already over 1 at 0.3 eV, the lowest energy that is looked at, so no onset is given. A clear window, in which it stays under 1 just above the plasmon, is looked for only where the plasmon lies under 5 eV.", "At 633 nm, by axis, ε is 7.3 + 19i across c and −7.8 + 17i along c. Depending on the polarisation, it reflects 48% across c and 62% along c, a contrast of 14 points.", "The absorption of a small sphere of it in water has no strong, clear peak between 0.5 and 5 eV, but rises to 46 μm² per μm³ by 5 eV. The sphere's plasmon needs ε₁ near −3.5 and a small ε₂.", "From 4.32 eV to 7.44 eV, ε₁ is negative for one polarisation and positive for another, and that is the widest of several such stretches. But to count as hyperbolic it has to be larger in size than ε₂ in both, and no such range is 0.05 eV wide. Within that stretch it comes nearest at 6.08 eV, where ε is −2.4 + 8.1i across c and 2.9 + 8.4i along c."]}, "run_times": {"this_property": ["r²SCAN single point with independent-particle optics (7 atoms, 1,024 k-points, 47 empty bands, k·p interpolation between the k-points): 23 s on 16 vCPUs (Intel Xeon)."]}}